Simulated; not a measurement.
{"formula": "LaBi3O4I4", "space_group": "Amm2", "property": "relaxed structure and formation energy", "method": {"name": "r²SCAN+rVV10", "program": "dft", "known_error": "On layered crystals in our tests, it missed measured formation enthalpies by 0.08 eV per atom and volumes by 1.9% on average. Its competing phases and elements may have used any of our builds. Put on one zero, their energies agreed within 0.13 meV per atom in nine of ten, but about one magnetic run in fifty ended in another state."}, "notes": ["A learned potential took the relaxation's first steps, and DFT finished it. No distortion of lower symmetry was looked for, except any that an order of spins or orbitals brings, so the crystal may be unstable against one.", "The values with spin–orbit coupling rest on a further run, with no atom moved. All the others leave it out. In our tests on four compounds of Pb, formation energies lay 0.12 eV per atom below measured enthalpies on average without the coupling, and 0.03 below with it.", "The hull is built from a list of measured and predicted phases of these elements, in the same method. Most of those were relaxed by a learned potential and then loosely by DFT, which in a few left the potential's cell as it was.", "Without spin–orbit coupling, which lowers free atoms of Tl, Pb, Bi and Po, the cohesive energy is too high.", "A label such as Bi1 counts that element's sites, in the structure's order.", "Our list of phases has no other structure of this formula, so none was compared.", "Without spin–orbit coupling, a wide gap in r²SCAN+rVV10 of an oxide of Bi is typically within about 10% of the measured edge of absorption.", "With spin–orbit coupling a gap in r²SCAN+rVV10 is usually too narrow, so it needn't be nearer the real one than the gap without."], "structure": {"cell": {"a": 4.035, "b": 8.05, "c": 18.473}, "sites": [["La", "2a", 0, 0, 0], ["Bi", "2a", 0, 0, 0.4934], ["Bi", "4e", 0.5, 0.2505, 0.3654], ["O", "2b", 0.5, 0, 0.431], ["O", "2b", 0.5, 0, 0.9304], ["O", "4d", 0, 0.2418, 0.4301], ["I", "2a", 0, 0, 0.2657], ["I", "2a", 0, 0, 0.7665], ["I", "4e", 0.5, 0.2491, 0.098]], "relaxed_in": "r²SCAN+rVV10", "before_relaxation": {"source": "a calculated one, made by putting other elements into a structure from the Materials Project or the Crystallography Open Database and relaxing it with the learned potential PET-OMat", "space_group": "Amm2", "cell": {"a": 4.076, "b": 8.104, "c": 19.966}, "sites": [["La", "2a", 0, 0, 0], ["Bi", "2a", 0, 0, 0.4969], ["Bi", "4e", 0.5, 0.2487, 0.3754], ["O", "2b", 0.5, 0, 0.4377], ["O", "2b", 0.5, 0, 0.9374], ["O", "4d", 0, 0.242, 0.4365], ["I", "2a", 0, 0, 0.2806], ["I", "2a", 0, 0, 0.7828], ["I", "4e", 0.5, 0.2478, 0.0946]]}}, "values": {"formation_energy_eV_per_atom": -1.594, "energy_above_hull_meV_per_atom": 5, "cohesive_energy_eV_per_atom": 4.02, "band_gap_eV": 2.04, "gap_is_direct": false, "least_direct_gap_eV": 2.05, "density_g_per_cm3": 7.4, "volume_Å3_per_atom": 25.0, "magnetic_order": "none", "formation_energy_with_spin_orbit_eV_per_atom": -1.476, "band_gap_with_spin_orbit_eV": 1.53, "least_direct_gap_with_spin_orbit_eV": 1.53, "dimensions_of_bonding": 2, "is_polar": true, "nearest_neighbours_Å": {"Bi–O": 2.27, "La–O": 2.39, "La–I": 3.37, "Bi–I": 3.38}, "neighbours": {"La": "4 O (2 at 2.39 and 2 at 2.45 Å) and 4 I at 3.37 Å [LaO₄I₄ square antiprism; 1 more I at 4.31 Å]", "Bi1": "4 O (2 at 2.27 and 2 at 2.32 Å) and 4 I at 3.45 Å", "Bi2": "4 O (1 at 2.34 and 3 at 2.35 Å) and 4 I (2 at 3.38 and 2 at 3.40 Å) [BiO₄I₄ square antiprism]", "O1": "4 Bi (2 at 2.32 and 2 at 2.35 Å)", "O2": "2 Bi at 2.34 Å and 2 La at 2.39 Å", "O3": "3 Bi (1 at 2.27 and 2 at 2.35 Å) and 1 La at 2.45 Å", "I1 and I2": "4 Bi at 3.38 to 3.40 Å", "I3": "2 La at 3.37 Å and 2 Bi at 3.45 Å"}, "shortest_distances_of_other_pairs_Å": {"Bi–Bi": 3.7, "La–Bi": 3.78}, "lowest_mixture_of_other_formulas": [{"formula": "BiOI", "space_group": "P4/nmm", "share_of_atoms": 0.75, "formation_energy_eV_per_atom": -1.098, "structure_is_from": "the Materials Project"}, {"formula": "LaOI", "space_group": "P4/nmm", "share_of_atoms": 0.25, "formation_energy_eV_per_atom": -3.103, "structure_is_from": "the Materials Project"}], "energy_above_that_mixture_meV_per_atom": 5}, "notes_on_the_results": {"notes": ["Through its 4 O and 4 I, La shares faces with 2 La and 2 Bi, edges with 4 Bi, and corners with 4 Bi. Through its 4 O and 4 I, Bi1 shares faces with 2 La and 2 Bi, edges with 4 Bi, and corners with 4 La. Through its 4 O and 4 I, Bi2 shares faces with 4 Bi, edges with 2 La and 2 Bi, and corners with 4 Bi.", "The strongest bonds, judged by their lengths, form layers, and the shortest contact between those is I–I at 4.20 Å.", "The formation energy is relative to double hcp La, rhombohedral Bi, O₂ molecules and solid I₂.", "No moments survive from a start with parallel spins.", "The band gap is indirect, from the zone-boundary point k = (0.5, 0, 0) to the zone-boundary point k = (0, 0, 1). The least direct gap lies at the zone-boundary point k = (0, 0, 1). Here k is in the reciprocal axes of the conventional cell."]}, "run_times": {"relaxation_and_ground_state": ["r²SCAN+rVV10 single point, 2 runs (12 atoms): 12 s (24 k-points) and 20 s (32 k-points, spin-polarised) on 4 vCPUs (Intel Xeon).", "r²SCAN+rVV10 relaxation (12 atoms, 32 k-points, 7 steps): 26 s on 4 vCPUs (AMD EPYC).", "r²SCAN+rVV10 relaxation (12 atoms, 120 k-points, 2 steps): 7 s on 16 vCPUs (AMD EPYC).", "r²SCAN+rVV10 single point with band energies (12 atoms, 32 k-points, bands at 54 k-points): 14 s on 16 vCPUs (Intel Xeon).", "r²SCAN+rVV10 single point with band energies (12 atoms, 32 k-points, bands at 19 k-points): 22 s on 4 vCPUs (Intel Xeon).", "r²SCAN+rVV10+SOC single point with band energies, 2 runs (12 atoms, 24 k-points): 11 s (bands at 9 k-points) and 30 s (with a search for the band edges over many further k-points) on 16 vCPUs.", "Together these used 22 vCPU-minutes."]}}